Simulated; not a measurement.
{"formula": "Ba5Co5O13Cl", "space_group": "C2/m", "property": "magnetic ground state among collinear orders", "method": {"name": "r²SCAN+U (U = 2.3 eV on Co)", "program": "dft", "known_error": "On oxides and halides with a U in our tests, it told rightly whether a magnet has a net moment or is an antiferromagnet in 158 of 184, missed measured ordered moments by 0.3 μB on average, and gave an order to 10 of 11 that really have none. Its competing phases and elements may have used any of our builds. Put on one zero, their energies agreed within 0.13 meV per atom in nine of ten, but about one magnetic run in fifty ended in another state."}, "notes": ["The moments are spins alone, and a site's is that within a sphere whose radius is about 0.4 of its atom's shortest bond.", "A label such as Co2 counts that element's sites, in the structure's order.", "In our tests on oxides, the gap in r²SCAN with a U missed measured ones by 0.5 eV on average, and was about as often too wide as too narrow.", "With a U, an order of the d orbitals can distort a crystal far more than it really does."], "caution": "Some of these results are doubtful; see the notes after them.", "values": {"magnetic_order": "ferrimagnetic", "kind_of_order_is_decided_in_this_method": false, "net_moment_μB_per_formula_unit": 1.0, "magnetisation_T": 0.034, "site_moments_μB": {"Co2": -0.94, "Co1": 0.94, "Co4": 0.18, "Co3": -0.14, "Co5": -2.67, "Co6": 2.88, "O5": 0.29, "O1": 0.06, "O2": -0.05, "O8": -0.2, "O9": 0.32, "O3": -0.21, "O4": 0.33}, "list_of_orders": [{"order": "the ground state's order (spins opposed in all of the Co–Co pairs at 3.64 Å and none at 9.16 Å)", "energy_meV_per_magnetic_atom": -0.7}, {"order": "parallel spins on Co with the smaller Co opposed", "energy_meV_per_magnetic_atom": 0}, {"order": "spins opposed in half of the Co–Co pairs at 3.64 Å and half at 9.16 Å", "energy_meV_per_magnetic_atom": 1.7}, {"order": "spins opposed in none of the Co–Co pairs at 3.64 Å and all at 9.16 Å", "energy_meV_per_magnetic_atom": 3.8}]}, "structure": {"cell": {"a": 9.899, "b": 5.669, "c": 24.381, "beta": 90.15}, "sites": [["Ba", "4i", 0.0012, 0, 0.2431], ["Ba", "4i", 0.3323, 0, 0.4605], ["Ba", "4i", 0.3326, 0, 0.0392], ["Ba", "4i", 0.3335, 0, 0.6282], ["Ba", "4i", 0.3334, 0, 0.8731], ["Co", "2a", 0, 0, 0], ["Co", "2c", 0, 0, 0.5], ["Co", "4i", 0.0015, 0, 0.8975], ["Co", "4i", 0.0015, 0, 0.6022], ["Co", "4i", 0.3329, 0, 0.1755], ["Co", "4i", 0.334, 0, 0.3244], ["Cl", "4i", 0.3341, 0, 0.7496], ["O", "4i", 0.1474, 0, 0.5504], ["O", "4i", 0.1476, 0, 0.95], ["O", "4i", 0.1626, 0, 0.1486], ["O", "4i", 0.1696, 0, 0.3555], ["O", "4i", 0.3263, 0, 0.2525], ["O", "8j", 0.071, 0.2189, 0.0491], ["O", "8j", 0.0705, 0.2186, 0.4509], ["O", "8j", 0.0737, 0.2407, 0.8489], ["O", "8j", 0.0773, 0.2438, 0.6496]], "relaxed_in": "r²SCAN+U (U = 2.3 eV on Co)", "starting_structure": "a measured one from the Crystallography Open Database"}, "ground_state": {"method": "r²SCAN+U", "program": "dft", "energy_above_hull_meV_per_atom": 4}, "notes_on_the_results": {"notes": ["By their coarse meshes of k-points, the list's energies can be several meV off.", "The crystal's relaxation began in space group P6_3/mmc with 48 atoms in the primitive cell, and didn't keep that symmetry.", "One structure of this formula that might lie lower, Ba₅Co₅O₁₃Cl (from the Materials Project, space group P6_3/mmc, with 48 atoms in its primitive cell), went uncalculated, so the energy above the hull may be too low.", "The magnetic order is undecided, since a search that included doubled cells couldn't be completed, and an order in one may lie lower. The values are for the lowest order that was found without doubling the cell. Within the cell too, the lowest states are too close to rank with confidence. Spins are opposed in all of the Co5–Co6 pairs at 3.63 Å. The pairs that O bridges at over 140° are Co–O–Co at 3.63 Å (176°), all opposed; and Co–O–Co at 3.72 Å (164°) and 3.78 Å (174°), all parallel.", "This is the lowest state found from 15 collinear starts. The list's distances and energies, per magnetic atom, are from rougher runs with fewer k-points, on the structure relaxed from parallel spins. With the two compared states relaxed and with the full k-points, this state lies 33 meV per magnetic atom below the state whose large Co spins are parallel. In the rougher runs, an opposed order at −0.7 meV per magnetic atom has a gap in r²SCAN+U that is 0.45 eV narrower than parallel spins'. The list leaves out further states, from +6.5 up. In the list, the states at −0.7 and +1.7 are metals. The atoms that count as magnetic here are 3/5 of the Co.", "This order ends lower than in the list, after a relaxation that shifts atoms by up to 0.17 Å.", "The electrons with a U may settle in several states, and this is the lowest that a search found in this cell. The orbitals with a U have less symmetry than the starting structure, and the atoms were free to follow. A run that starts from free atoms' orbitals, with high parallel spins, ends instead in another insulating state. That lies 30 meV per atom above the lowest state that a search of the orbitals finds, with both on a starting guess that a learned potential had relaxed and DFT hadn't."]}}